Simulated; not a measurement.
{"fragment": "Ti(CH3CH(CH3)O)4(NH2)", "formula": "TiC12H30NO4", "face": "TiN(100)", "about": "Part of a network of reactions for the thermal atomic layer deposition of TiN on itself. The slab was cut from the crystal at rev-vdW-DF2's lattice (a = 4.230 Å), and is 6.4 Å thick, with its lowest 50% of atoms held and N and Ti outermost. In rev-vdW-DF2 it had the lowest surface energy of 6 endings with the film's own formula, of 6 low-index faces that aren't polar, each in its smallest cell. In rev-vdW-DF2's tests of this slab with Cl, CO and an adatom, a finer k-mesh than the energies' moved an energy of adsorption by up to 0.03 eV (1.4%), a wider cell (where the site was the same) by 0.010 eV (0.5%), and more held layers by 0.12 eV (6.2%), where the percentages are of those energies' mean size. Its low work function can bring the program's warning of density in the vacuum, but 7.5 Å more vacuum moved the energies of NH₃, NH₂ and Br by under 0.001 eV (0.1% of their binding). Vibrations are taken on a rigid slab, so by the reduced mass the stretch of a bond to one of its N, other than H's, can be a quarter or more too low.", "method": "Plane-wave PAW DFT. rev-vdW-DF2 made the structures and vibrations, from starts that learned potentials proposed, and r²SCAN+rVV10, optB88-vdW and RPBE are single points on those structures. optB88-vdW is close kin to rev-vdW-DF2, so their agreement shows little, and RPBE has no dispersion, so it binds large fragments too weakly. A star marks what is adsorbed. Each fragment is alone in its cell on a clean face, where a film that grows is crowded and rough. Energies are electronic, with no zero-point energy unless they say so. The slab is Ti60N60, with its lowest 60 atoms held, in a cell of 1.34 nm² by 27.5 Å, with a dipole correction. Its k-mesh is 2×2 shifted for structures and 2×2 shifted for energies, which are extrapolated from a Gaussian smearing of 0.2 eV. Each energy had a search for lower electronic states. rev-vdW-DF2's also tested for a magnet, and the other methods have spin only where it found one. Free molecules and solids were relaxed in rev-vdW-DF2 too, in cells and meshes of their own, and each method has one cutoff for them and the slab. Atoms count as bonded within 1.22 times the sum of their covalent radii plus 0.1 Å, and hollows of different stacking aren't told apart. Wavenumbers are with the slab held still, so by the reduced mass the stretch of a bond to one of its atoms is too low, by up to about half where that atom is much the lighter.", "search": "The learned potential PET-MAD relaxed 112 starts, which were made by docking it at random sites. It then tried 96 changes to the lowest. Another learned potential relaxed 144 more starts. DFT relaxed 4 of the proposed structures.", "known_errors": ["Against 9 binding energies of H, O and small molecules on Ru, Rh and Ir, derived from measurements, the mean absolute error was 0.33 eV (29% of the mean size) in rev-vdW-DF2, 0.49 (43%) in r²SCAN+rVV10, 0.33 (29%) in optB88-vdW and 0.29 (25%) in RPBE. In rev-vdW-DF2, all of them were too strong. RPBE's error is mostly that of NH₃ and two alkanes, which it binds too weakly or not at all. In rev-vdW-DF2, 7 differences between them of over 0.2 eV (0.61 on average) were 25% off, and 100% had the right sign. So rev-vdW-DF2 missed our pass mark (0.2 eV and 25%, with differences under 50% off and 85% right in sign). Trends between faces are barely tested. No measured case had a halogen, a precursor or a large ligand, or was on Mo or a compound.", "In all 26 whole reactions that were checked against tabulated enthalpies (of metal halides, carbonyls and RuO₄), all four methods put the way from the gaseous precursor to the film too far uphill, by a mean 1.6 to 1.9 eV a molecule (47% to 57% of the mean size). Their spread doesn't show this error, and how it's shared among the steps is unknown.", "A random 75 early fragments were searched again, about three times as hard and from another seed. In rev-vdW-DF2 that found a state over 0.1 eV lower (3% of a mean formation energy) in 6 of them, by at most 0.8 eV. The larger ones among them had had about 50 to 65 starts on PET-MAD, where later ones have 112."], "first_starts_that_became_something_else_on_PET-MAD": {"Ti(CH3CH(CH3)O)3(NH2)* + CH3CH(CH3)O*": 6, "Ti(CH3CH(CH3)O)4* + NH2*": 1}, "formation_energy_eV": {"reaction": "Ti(solid) + 12 CH4(g) + 4 H2O(g) + NH3(g) → Ti(CH3CH(CH3)O)4(NH2)* + 14.5 H2(g)", "rev-vdW-DF2": -0.41, "r²SCAN+rVV10": -0.43, "optB88-vdW": -1.39, "RPBE": 6.0, "range": "7.39 eV, 359% of their mean size (0.98 eV without RPBE)", "signs": "differ, but only by RPBE's"}, "in_rev-vdW-DF2": {"bonded": "Ti to 1 N and 4 Ti; O to 1 Ti (×3); N to 1 Ti", "bonds_to_the_slab_Å": {"Ti1–N(s)": [2.08], "Ti1–Ti(s)": [3.03, 3.06, 3.07, 3.1], "O12–Ti(s)": [2.06], "O34–Ti(s)": [2.06], "O45–Ti(s)": [2.07], "N46–Ti(s)": [2.14]}, "own_bonds_Å": {"C2–C6": 1.53, "C6–C8": 1.52, "Ti1–O12": 2.03, "C6–O12": 1.43, "C13–C17": 1.53, "C17–C19": 1.53, "Ti1–O23": 1.9, "C17–O23": 1.41, "C24–C28": 1.53, "C28–C30": 1.53, "Ti1–O34": 2.02, "C28–O34": 1.43, "C35–C39": 1.53, "C39–C41": 1.53, "Ti1–O45": 2.02, "C39–O45": 1.43, "Ti1–N46": 2.12}, "bader_charge_e": -1.05, "bader_charges_e": {"Ti1": 2.1, "C2": -0.01, "C6": 0.53, "C8": 0.02, "O12": -1.16, "C13": 0.02, "C17": 0.58, "C19": 0.02, "O23": -1.11, "C24": -0.01, "C28": 0.53, "C30": 0.02, "O34": -1.16, "C35": 0.01, "C39": 0.52, "C41": 0.01, "O45": -1.15, "N46": -1.21}, "work_function_eV": {"clean": 3.18, "with_it": 2.89}, "d_band_centre_of_the_bonded_atoms_when_clean_eV": 0.79, "largest_move_of_a_slab_atom_Å": 0.19, "wavenumbers_cm-1": "46 57 58 66 69 74 88 90 106 115 123 137 141 152 158 163 170 181 189 196 208 214 234 238 241 247 262 272 279 284 287 295 306 337 349 376 389 394 402 408 417 433 435 442 448 468 503 531 536 543 551 652 661 812 815 817 824 884 887 890 894 896 897 898 903 926 927 935 973 1089 1090 1093 1102 1105 1106 1108 1120 1140 1140 1142 1146 1298 1306 1310 1311 1312 1316 1320 1322 1330 1332 1334 1334 1336 1339 1339 1353 1409 1414 1420 1425 1427 1428 1430 1430 1432 1436 1439 1440 1452 1457 1473 1475 1484 2818 2881 2896 2898 2907 2913 2919 2920 2931 2936 2950 2956 2971 2972 2974 2983 2985 2987 2996 2998 3004 3004 3008 3009 3011 3015 3026 3033 3365 3454", "poses_and_their_eV_above_it_on_the_structures_mesh": [["Ti to 1 N and 4 Ti; O to 1 Ti (×3); N to 1 Ti", 0.0], ["Ti to 1 N and 4 Ti; O to 1 Ti (×3); N to 1 Ti", 0.17], ["Ti to 1 N and 4 Ti; O to 1 Ti (×4)", 0.18]], "structure_Å": "Ti1 0.00 0.00 2.17; C2 0.61 4.10 2.80; H3 1.31 4.65 2.14; H4 0.49 4.70 3.71; H5 -0.37 4.01 2.32; C6 1.17 2.71 3.14; H7 0.60 2.31 4.00; C8 2.64 2.78 3.53; H9 3.25 3.11 2.68; H10 2.79 3.50 4.35; H11 3.00 1.80 3.87; O12 0.98 1.77 2.08; C13 -1.44 -1.06 5.69; H14 -1.43 -1.76 6.54; H15 -2.05 -1.50 4.89; H16 -1.92 -0.13 6.03; C17 -0.01 -0.78 5.21; H18 0.45 -1.76 4.96; C19 0.81 -0.13 6.32; H20 0.36 0.84 6.60; H21 1.84 0.06 5.99; H22 0.85 -0.77 7.22; O23 0.00 0.05 4.07; C24 4.04 -0.72 2.85; H25 4.62 -1.33 2.14; H26 4.63 -0.69 3.79; H27 3.94 0.31 2.48; C28 2.66 -1.33 3.12; H29 2.26 -0.85 4.03; C30 2.75 -2.84 3.35; H31 3.20 -3.34 2.47; H32 1.75 -3.27 3.53; H33 3.39 -3.06 4.22; O34 1.73 -1.05 2.07; C35 -4.02 0.48 2.98; H36 -4.60 0.52 3.91; H37 -4.65 0.96 2.20; H38 -3.85 -0.57 2.72; C39 -2.69 1.23 3.14; H40 -2.20 0.87 4.06; C41 -2.92 2.74 3.29; H42 -3.38 3.15 2.38; H43 -1.97 3.25 3.49; H44 -3.60 2.94 4.13; O45 -1.78 0.94 2.08; N46 -1.05 -1.85 2.15; H47 -0.51 -2.62 2.55; H48 -1.96 -1.84 2.61; Ti(s) 1.10 1.82 0.02; Ti(s) 1.84 -1.17 0.01; Ti(s) -1.89 1.07 0.02; Ti(s) -1.13 -1.91 0.01; N(s) -0.01 -0.04 0.10"}, "run_times": ["a search for a fragment's poses with the learned potential PET-MAD (168 atoms): 2,480 s on 16 vCPUs (Intel Xeon).", "relaxations with a learned potential, and not DFT (168 atoms): 56 s on one shared H100.", "rev-vdW-DF2 relaxation of a slab, 5 runs (120 to 168 atoms): 53 to 1,454 s each on 16 vCPUs (AMD EPYC, Intel Xeon).", "rev-vdW-DF2 single point on a slab, with a search for lower electronic states, 3 runs (120 to 168 atoms): 42 to 983 s each on 16 vCPUs (AMD EPYC, Intel Xeon).", "r²SCAN+rVV10 single point on a slab, with a search for lower electronic states, 2 runs (120 to 168 atoms): 322 to 413 s each on 16 vCPUs (Intel Xeon).", "optB88-vdW single point on a slab, with a search for lower electronic states, 2 runs (120 to 168 atoms): 58 to 73 s each on 16 vCPUs (AMD EPYC).", "RPBE single point on a slab, with a search for lower electronic states, 2 runs (120 to 168 atoms): 42 to 50 s each on 16 vCPUs (AMD EPYC).", "rev-vdW-DF2 force constants of an adsorbate by finite differences in the DFT code, 8 runs (168 atoms): 1,107 to 3,971 s each on 16 vCPUs (AMD EPYC, Intel Xeon)."]}